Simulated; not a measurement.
{"formula": "BaAu5In2", "space_group": "Immm", "property": "relaxed structure and formation energy", "method": {"name": "r²SCAN", "program": "dft", "known_error": "On alloys and other crystals with few anions or none in our tests, it missed measured formation enthalpies by 0.05 eV per atom and volumes by 1.5% on average. Its competing phases and elements may have used any of our builds. Put on one zero, their energies agreed within 0.13 meV per atom in nine of ten, but about one magnetic run in fifty ended in another state."}, "notes": ["A learned potential took the relaxation's first steps, and DFT finished it. No distortion of lower symmetry was looked for, except any that an order of spins or orbitals brings, so the crystal may be unstable against one.", "The values with spin–orbit coupling rest on a further run, with no atom moved. All the others leave it out.", "The hull is built from a list of measured and predicted phases of these elements, in the same method. Most of those were relaxed by a learned potential and then loosely by DFT, which in a few left the potential's cell as it was.", "In our tests the cohesive energies of 22 transition metals missed by 0.4 eV per atom on average, and a compound carries its elements' errors in proportion.", "The states at the Fermi level are averaged over about 0.1 eV.", "A label such as Au1 counts that element's sites, in the structure's order.", "The formation energy is relative to bcc Ba, fcc Au and tetragonal In."], "values": {"formation_energy_eV_per_atom": -0.441, "energy_above_hull_meV_per_atom": 52, "cohesive_energy_eV_per_atom": 3.43, "band_gap_eV": 0.0, "states_at_fermi_level_per_eV_per_atom": 0.35, "unenhanced_sommerfeld_coefficient_mJ_per_K2_per_mol_of_atoms": 0.81, "density_g_per_cm3": 11.92, "volume_Å3_per_atom": 23.53, "magnetic_order": "none", "formation_energy_with_spin_orbit_eV_per_atom": -0.433, "band_gap_with_spin_orbit_eV": 0.0, "states_at_fermi_level_with_spin_orbit_per_eV_per_atom": 0.36, "dimensions_of_bonding": 3, "is_polar": false, "nearest_neighbours_Å": {"Au–In": 2.71, "Ba–Au": 3.46}, "neighbours": {"Ba": "10 Au (8 at 3.46 and 2 at 3.59 Å) and 4 In at 3.79 Å", "Au1": "2 In at 2.80 Å, 8 Au at 3.01 Å and 2 Ba at 3.59 Å [cuboctahedron]", "Au2": "3 In (1 at 2.71 and 2 at 2.96 Å), 4 Au (1 at 2.79, 1 at 2.91 and 2 at 3.01 Å) and 2 Ba at 3.46 Å", "In": "7 Au (2 at 2.71, 1 at 2.80 and 4 at 2.96 Å) and 2 Ba at 3.79 Å"}, "lowest_mixture_of_other_formulas": [{"formula": "BaAu5", "space_group": "P6/mmm", "share_of_atoms": 0.45, "formation_energy_eV_per_atom": -0.486, "structure_is_from": "the Materials Project"}, {"formula": "BaAu3In3", "space_group": "Pmmn", "share_of_atoms": 0.35, "formation_energy_eV_per_atom": -0.584, "structure_is_by_analogy": true}, {"formula": "AuIn", "space_group": "Cmcm", "share_of_atoms": 0.2, "formation_energy_eV_per_atom": -0.28, "structure_is_from": "our own calculations"}], "energy_above_that_mixture_meV_per_atom": 38}, "structure": {"cell": {"a": 4.478, "b": 7.189, "c": 11.696}, "sites": [["Ba", "2a", 0, 0, 0], ["Au", "2d", 0.5, 0, 0.5], ["Au", "8l", 0, 0.1944, 0.3754], ["In", "4j", 0.5, 0, 0.2609]], "relaxed_in": "r²SCAN", "before_relaxation": {"source": "a calculated one from the Alexandria database", "space_group": "Immm", "cell": {"a": 4.497, "b": 7.281, "c": 11.825}, "sites": [["Ba", "2a", 0, 0, 0], ["Au", "2d", 0.5, 0, 0.5], ["Au", "8l", 0, 0.1941, 0.3755], ["In", "4j", 0.5, 0, 0.2599]]}}, "notes_on_the_results": {"notes": ["The crystal lies 52 meV per atom above another structure of this formula, one built by analogy with a form of BaAu₅Ge₂, in space group Pnma. That structure has a formation energy of −0.493 eV per atom and 22.9 Å³ per atom, and is listed with 32 atoms in its primitive cell. On its own mesh of k-points, that structure's gap is zero in r²SCAN.", "The relaxed crystal is itself among the listed phases, one from Alexandria.", "No lower state came from starting with parallel spins."]}, "run_times": {"relaxation_and_ground_state": ["The learned potential PET-MAD, first guess at the structure, which DFT may not use (8 atoms): 10 s on 4 vCPUs (AMD EPYC).", "r²SCAN single point, 5 runs (8 atoms): from 14 s (192 k-points, light settings) to 34 s (540 k-points) on 4 vCPUs (Intel Xeon), summing to 1.9 min.", "r²SCAN relaxation (8 atoms, 240 k-points, 4 steps): 8 s on 16 vCPUs (AMD EPYC).", "r²SCAN single point with band energies (8 atoms, 240 k-points, bands at 193 k-points): 15 s on 16 vCPUs (AMD EPYC).", "r²SCAN single point with density of states (8 atoms, 135 k-points, 1,080-point k-mesh for the density of states): 8 s on 16 vCPUs (AMD EPYC).", "r²SCAN+SOC single point with density of states (8 atoms, 135 k-points, 1,080-point k-mesh for the density of states): 35 s on 16 vCPUs (AMD EPYC).", "Together these used 26 vCPU-minutes."]}}